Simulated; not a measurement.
{"formula": "TiFeAl2", "space_group": "F-43m", "property": "lattice thermal conductivity", "of": {"temperature_K": 300}, "method": {"name": "the phonons' Boltzmann equation with three-phonon, four-phonon and isotope scattering but none by electrons or spins, and wave-like tunnelling between branches, on forces from r²SCAN", "program": "The DFT code, phono3py 4.13 and FourPhonon 1.3, with our own scripts for the force constants", "known_error": "In our test on six metals, against the lattice's part in published calculations that have the electrons' scattering, three came within 15% and three were about 2 to 4 times too high, and four carbides and nitrides that we checked for their high values were 4 to 9 times too high."}, "notes": ["The conductivity is a mean over directions, for the perfect lattice as it is at 0 K, whether or not that survives to this temperature.", "The force constants were fitted to the forces in 62 randomly displaced supercells, without the long-range forces of Born charges, which need a gap.", "In r²SCAN the crystal has no gap, or one of under 0.1 eV. Heat that electrons carry, which is most of a good metal's, is left out, and so is their scattering of phonons. In our test, InAs, InSb and black phosphorus, whose calculated gaps are under 0.1 eV, came within 13% of their measured conductivities. Cu, TiC and θ-TaN came within 15% of the lattice's part in published calculations that have that scattering, but W was 4 times as high. Al was about 2 to 3.5 times as high as published even without it. TiN, HfN, TaC and NbC, which were checked for their high values, were 4 to 9 times as high as published lattice parts.", "The strongest bonds set the cubic forces' share, which says little of a loosely held atom.", "The carriers' medians are weighted by the heat that each mode carries, and that of the free path needn't be the product of the other two. These medians follow whichever modes still carry the heat, so more scattering can raise them.", "Branches are counted from the lowest at each wavevector.", "The phonons' mesh has 3,375 wavevectors, and a listed mode's share of the heat is that of all its equivalent wavevectors together. The modes nearest Γ also stand for the longer waves that the mesh misses, so their shares, and those of the lowest frequencies, depend on the mesh.", "Tunnelling between branches is in the conductivity, and is left out of the shares of the heat and of the medians.", "The crystal is taken as perfectly ordered, and any mixing of its elements on one kind of site, as in a solid solution, would usually lower the conductivity, and greatly if their masses differ widely.", "An element's sites are numbered in the order in which the structure lists them.", "The heat capacity and the diffusivity too are the vibrations' alone.", "The supercells' electrons are smeared by 0.2 eV, which weakens any anomaly that comes from the Fermi surface.", "Wavevectors q are in the reciprocal axes of the conventional cell.", "The remaining notes are on the crystal's structure and ground state.", "r²SCAN puts the magnetic metals Cr, Fe and Co too low in energy beside many of their compounds, so one that has been made can seem unstable, most of all where that element is among its competing phases.", "r²SCAN can give a metal moments that are too large, or that the real one lacks, and can choose the wrong order."], "caution": "Some of these results are doubtful; see the notes after them.", "structure": {"cell": {"a": 6.036}, "sites": [["Ti", "4a", 0, 0, 0], ["Fe", "4c", 0.25, 0.25, 0.25], ["Al", "4b", 0.5, 0.5, 0.5], ["Al", "4d", 0.75, 0.75, 0.75]], "relaxed_in": "r²SCAN", "starting_structure": "a calculated one from the Open Quantum Materials Database"}, "values": {"conductivity_W_per_m_K": 14, "isotopically_pure_conductivity_W_per_m_K": 14, "conductivity_in_100_nm_grains_W_per_m_K": 10, "frequency_below_which_heat_is_carried_in_100_nm_grains_cm-1": {"50%": 130, "90%": 196}, "percent_of_heat_by_the_lowest_three_branches_in_100_nm_grains": 73, "lattice_thermal_diffusivity_mm2_per_s": 5.3, "isochoric_heat_capacity_MJ_per_m3_K": 2.63, "heat_carriers": {"median_free_path_nm": 21, "median_speed_km_per_s": 4.0, "median_lifetime_ps": 5.3, "percent_of_heat_capacity_that_carries_half_the_heat": 3.6}, "frequency_below_which_heat_is_carried_cm-1": {"50%": 117, "90%": 189}, "percent_of_heat_by_frequency_cm-1": {"0 to 50": 13, "50 to 75": 10, "75 to 100": 16, "100 to 125": 16, "125 to 150": 11, "150 to 175": 15, "175 to 200": 12, "200 to 225": 1, "225 to 250": 2, "over 250": 4}, "percent_of_heat_by_branch": {"1": 25, "2": 21, "3": 32, "4": 10, "5": 6, "6": 3, "7 to 12": 3}, "modes_that_carry_the_most_heat": [{"branch": 3, "at": "q = (1/15, 1/15, 1/15)", "equivalent_wavevectors": 8, "frequency_cm-1": 47, "speed_km_per_s": 7.3, "lifetime_ps": 24, "percent_of_heat": 3.1}, {"branch": 3, "at": "q = (1/5, 1/15, 1/15)", "equivalent_wavevectors": 24, "frequency_cm-1": 81, "speed_km_per_s": 6.8, "lifetime_ps": 12, "percent_of_heat": 2.7}, {"branch": 3, "at": "q = (2/15, 0, 0)", "equivalent_wavevectors": 6, "frequency_cm-1": 41, "speed_km_per_s": 5.6, "lifetime_ps": 44, "percent_of_heat": 2.3}, {"branch": 3, "at": "q = (2/15, 2/15, 0)", "equivalent_wavevectors": 12, "frequency_cm-1": 72, "speed_km_per_s": 6.6, "lifetime_ps": 16, "percent_of_heat": 2.0}, {"branch": 1, "at": "q = (1/5, 1/15, 1/15)", "equivalent_wavevectors": 24, "frequency_cm-1": 42, "speed_km_per_s": 4.4, "lifetime_ps": 18, "percent_of_heat": 1.8}, {"branch": 3, "at": "q = (1/3, 1/5, 1/15)", "equivalent_wavevectors": 48, "frequency_cm-1": 140, "speed_km_per_s": 5.5, "lifetime_ps": 6.1, "percent_of_heat": 1.6}, {"branch": 2, "at": "q = (1/5, 1/15, 1/15)", "equivalent_wavevectors": 24, "frequency_cm-1": 54, "speed_km_per_s": 4.5, "lifetime_ps": 14, "percent_of_heat": 1.5}, {"branch": 1, "at": "q = (4/15, 2/15, 0)", "equivalent_wavevectors": 24, "frequency_cm-1": 51, "speed_km_per_s": 4.9, "lifetime_ps": 12, "percent_of_heat": 1.3}], "heat_capacity_weighted_anharmonic_linewidth_percent_of_frequency": 1.3, "cubic_forces_at_classical_thermal_displacements_percent_of_harmonic": 13, "four_phonon_percent_of_heat_carrying_phonons_scattering": 4, "tunnelling_percent_of_conductivity": 3}, "ground_state": {"method": "r²SCAN", "program": "dft", "energy_above_hull_meV_per_atom": 87, "magnetic_order": "antiferromagnetic"}, "notes_on_the_results": {"notes": ["The forces are those of the antiferromagnetic state that was calculated, at 0 K. Its spins then have less symmetry than the crystal, so the fit averages the force constants over their domains, and misses the harmonic forces by 2.1%. Heat that the spins carry is left out, and so is their scattering of phonons. That scattering would lower the lattice's part, above all where the spins are disordered.", "The conductivity would be 5% higher without four-phonon scattering, and 2% lower in the relaxation-time approximation.", "Our own correction for the longest sound waves, which phono3py's mesh samples poorly, gives 5% of the conductivity.", "The grains' walls are taken to scatter every phonon. The conductivity in grains includes 0.30 W/(m K) of tunnelling, which was calculated again with the walls' scattering added to the modes' widths.", "By the fitted force constants, the lowest optical mode at Γ is 193 cm⁻¹, with 62% of its kinetic energy on Fe, 27% on Al (22% on Al2) and 11% on Ti; and the lowest mode of the waves that double the cell, at X, is 119 cm⁻¹, moving the atoms mostly across the wavevector, with 44% of its kinetic energy on Al (31% on Al2 and 13% on Al1), 32% on Fe and 24% on Ti. A mode can be low because its atoms are heavy, so these shares needn't show which atom is held most loosely.", "A separate calculation of its harmonic spectrum, by frozen waves, found no imaginary mode at its own wavevectors.", "The remaining notes are on the crystal's structure and ground state.", "In its magnetic order, a distortion strains the crystal by up to 0.2%, which is averaged out in the structure that is given."]}, "run_times": {"this_property": ["Drawing of randomly displaced supercells: 1 s on 4 vCPUs (AMD EPYC).", "r²SCAN single point, 66 runs (spin-polarised): from 29 s (24 atoms, 72 k-points) to 2.5 min (40 atoms, 80 k-points) on 16 vCPUs, summing to 86 min.", "phono3py and FourPhonon, phonon Boltzmann transport with three-phonon scattering and randomly sampled four-phonon processes, after a fit of force constants to given forces (4 atoms, 3,375 three-phonon q-points): 1.7 min on 16 vCPUs (AMD EPYC).", "Together these used 23 vCPU-hours."]}}